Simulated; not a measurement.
{"material": "amorphous Si₇₉Al₂₁ oxide", "nominal_atomic_percent": {"Al": 7.25, "O": 65.46, "Si": 27.29}, "how_its_cells_were_made": "The learned potential PET-MAD-S 1.6 cooled 6 melts of about 100 atoms (starting temperature 3900 to 4400 K) at 86 to 97 K/ps, with its pressure corrected to DFT's, to 45% of their starting temperature, and then to 300 K in a few ps. VASP, in r²SCAN+rVV10 without spin, then relaxed each glass's atoms and volume at 0 K. Springs kept the hot anions from pairing. So fast a quench leaves more disorder than a real glass has, and the composition may really crystallise or unmix.", "cell": "Number 2 of 6. One cell's values scatter about the glass's.", "atoms_in_the_cell": {"Al": 6, "O": 63, "Si": 27}, "structure": {"method": "A learned potential's quench, last relaxed in r²SCAN+rVV10 by our DFT code.", "cubic_cell_side_angstrom": 11.141, "positions_angstrom": {"Al": [[2.43, 5.92, 9.21], [0.23, 4.47, 1.48], [7.89, 5.78, 6.99], [7.98, 1.04, 4.36], [9.16, 9.49, 2.68], [10.34, 2.53, 2.96]], "O": [[9.82, 1.93, 9.9], [8.31, 8.82, 1.33], [7.31, 4.17, 6.94], [10.46, 10.6, 10.52], [1.25, 5.54, 7.99], [3.75, 5.4, 1.78], [10.96, 10.05, 5.77], [6.17, 9.37, 9.56], [1.61, 6.78, 10.41], [3.68, 0.6, 1.93], [5.33, 3.75, 8.68], [4.23, 2.6, 3.63], [8.11, 11.11, 9.45], [2.62, 0.88, 5.01], [0.12, 5.46, 5.58], [8.04, 11.05, 2.92], [8.61, 8.76, 8.47], [7.62, 6.76, 5.6], [0.74, 7.78, 6.78], [6.42, 10.71, 0.67], [3.96, 9.84, 4.56], [1.58, 10.86, 0.56], [8.26, 1.47, 0.79], [9.17, 0.74, 5.52], [5.82, 8.15, 0.74], [8.61, 5.37, 3.68], [7.84, 6.39, 0.59], [6.92, 10.31, 7.2], [3.85, 7.43, 3.54], [10.86, 5.96, 0.91], [6.15, 1.54, 2.3], [9.14, 8.17, 3.86], [6.49, 1.72, 7.58], [9.78, 6.39, 7.43], [10.14, 7.17, 9.88], [7.18, 4.16, 1.81], [10.51, 10.41, 2.07], [1.9, 5.69, 3.61], [4.53, 0.15, 6.73], [1.75, 3.8, 1.13], [4.28, 2.94, 1.02], [6.92, 7.18, 2.96], [0.38, 1.53, 3.65], [4.04, 9.98, 11.1], [7.69, 6.35, 8.65], [1.63, 8.62, 4.44], [10.23, 3.04, 1.21], [3.34, 4.55, 10.35], [8.32, 3.92, 10.7], [4.89, 3.25, 6.18], [0.43, 1.48, 6.27], [11.05, 4.17, 3.24], [2.81, 9.32, 2.2], [1.7, 3.39, 4.99], [5.85, 5.08, 10.8], [6.46, 0.82, 5.1], [4.13, 6.17, 8.78], [10.23, 0.15, 7.97], [0.29, 8.52, 0.62], [4.31, 5.08, 4.41], [8.65, 2.63, 3.53], [6.53, 3.76, 4.28], [2.3, 9.92, 6.61]], "Si": [[0.13, 10.11, 0.69], [1.31, 1.8, 4.95], [1.1, 9.08, 5.9], [4.96, 3.64, 4.63], [0.94, 4.69, 4.43], [0.17, 7.1, 11.02], [7.22, 7.65, 1.42], [6.06, 3.26, 7.33], [3.26, 4.17, 0.83], [3.37, 10.8, 5.75], [7.22, 0.55, 1.61], [9.12, 2.6, 0.04], [3.06, 8.82, 3.69], [7.74, 4.07, 3.31], [0.25, 6.26, 6.98], [3.03, 10.49, 1.13], [9.68, 0.36, 9.45], [8.11, 6.94, 4.08], [4.57, 1.89, 2.22], [6.12, 0.46, 6.62], [4.81, 4.95, 9.58], [10.44, 0.32, 6.38], [7.29, 4.9, 0.36], [5.6, 9.53, 11.06], [7.43, 9.86, 8.66], [9.04, 7.23, 8.76], [3.48, 5.9, 3.3]]}}, "density": {"method": "The volume that VASP's r²SCAN+rVV10 gave after the learned potential's quench.", "known_error": "It was 4% from the measured density (root mean square) in 45 oxide glasses and dense films.", "g_per_cm3": 2.32}, "thermal_conductivity": {"method": "Calculated by the harmonic theory of Allen and Feldman, in r²SCAN+rVV10 without spin, by our plane-wave PAW DFT code. That relaxed the cell's atoms again at its volume, to 0.003 eV/Å, and found its force constants by perturbation theory, at 500 eV and Γ. They were interpolated to 4×4×4 wavevectors, with the long-ranged forces of the Born charges. A mode's diffusivity sums its couplings to the others by the heat flux, and we gave that sum's delta function a Gaussian's standard deviation of 1.6 meV, which is four spacings of the lower half of the modes. The modes have Bose–Einstein statistics, and the structure is frozen at every temperature. Anharmonicity, the long free paths of sound waves, any electrons' heat and a film's interfaces are left out.", "known_error": "It usually reads low, and it failed its check on films. For about 55 bulk oxide glasses at room temperature, it gave a median 0.8 of the measured value, and 0.65 to 1.1 for eight in ten. About a quarter of those were measured as diffusivities, which we multiplied by our own heat capacities. For 19 oxide and nitride films the median was 0.8 too, but that range was 0.5 to 1.6, and it predicted the changes between one laboratory's films no better than assuming none. In–Zn and In–Ga–Zn oxides read 0.45 to 0.75, and no oxide of Hf or Zr could be checked. Other temperatures are nearly unchecked, and the cold values can be much lower still, as Si₃N₄'s was at 100 K.", "at_300_k_w_per_m_k": 0.956, "along_x_y_and_z_at_300_k_w_per_m_k": [0.938, 1.05, 0.878], "by_temperature_w_per_m_k": {"100 K": 0.46, "150 K": 0.65, "200 K": 0.785, "250 K": 0.882, "300 K": 0.956, "400 K": 1.06, "500 K": 1.12, "600 K": 1.16}}, "dielectric_response": {"method": "Perturbation theory in r²SCAN+rVV10 by our DFT code, on a shifted 2×2×2 mesh, with the ions' part from the harmonic modes at Γ. One soft mode can dominate that part in a cell.", "known_error": "These weren't themselves checked against measurements. In 356 oxide cells both constants were a median 2% above those of a method in VASP, whose static constant erred by about 25% against measured oxides. That one was 1.6 to 1.8 times too high for five of nine films with much La or Zr, and only 0.4 to 0.6 of the four highest measured constants, those of Nb₂O₅, SrTa₂O₆, LaLuO₃ and a bismuth borate.", "electronic_dielectric_constant": 2.21, "static_dielectric_constant": 4.17, "mean_born_charges_e": {"Al": 2.62, "O": -1.62, "Si": 3.21}}, "run_times": ["r²SCAN+rVV10 relaxation, perturbation theory with a field and Allen–Feldman sums in our DFT code (96 atoms): 349 s on 16 vCPUs (AMD EPYC)."]}